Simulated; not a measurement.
{"formula": "Rb3SbS3", "space_group": "P2_13", "property": "Mössbauer parameters", "of": {"nucleus": "121Sb"}, "method": {"name": "r²SCAN+rVV10", "program": "dft", "known_error": "In our tests its isomer shifts missed 16 measured ones by 0.5 mm/s on average, and its quadrupole couplings missed 83 measured ones of various elements, three of them Sb's, by 10% in the median."}, "notes": ["The parameters are for atoms at rest. Velocities are for the γ ray of 37.13 keV. The coupling is eQVzz, for the ground level's tabulated quadrupole moment Q of −543 mb (Stone, IAEA, INDC(NDS)-0833, 2021).", "The isomer shift is against InSb, from the density at the nucleus by a straight line that is fitted to the measured shifts of 16 sites. In our tests that line put InSb itself at +0.47 mm/s, and not at zero. How well it ranks similar crystals hasn't been tested.", "Spin–orbit coupling is left out, which can move the gradients at and beside Sb. In our tests it moved some heavy elements' by next to nothing, and Bi's in Bi₂Se₃ by over half.", "The remaining notes are on the crystal's structure and ground state.", "The gap in r²SCAN+rVV10 is typically 20 to 30% too narrow, by our tests."], "structure": {"cell": {"a": 9.769}, "sites": [["Rb", "4a", 0.0601, 0.0601, 0.0601], ["Rb", "4a", 0.5656, 0.5656, 0.5656], ["Rb", "4a", 0.8216, 0.8216, 0.8216], ["Sb", "4a", 0.2789, 0.2789, 0.2789], ["S", "12b", 0.0406, 0.2553, 0.3483]], "relaxed_in": "r²SCAN+rVV10", "starting_structure": "a calculated one from the Materials Project"}, "values": {"sites": {"Sb": {"isomer_shift_mm_per_s": -2.07, "quadrupole_coupling_mm_per_s": 11.63, "Vzz_1e21_V_per_m2": -26.5, "asymmetry": 0, "Vzz_axis": "along ⟨111⟩"}}}, "ground_state": {"method": "r²SCAN+rVV10", "program": "dft", "energy_above_hull_meV_per_atom": 0, "magnetic_order": "none"}, "notes_on_the_results": {"notes": ["By Löwdin's projections, Sb's valence shell holds 1.69 s and 2.68 p electrons, of which the p orbital along the axis of Vzz holds 1.13 electrons, and the two across it 0.77 each on average. These counts move charge from anions to cations, so they compare only between sites with like neighbours, and to about 0.03 electron. In our tests such counts followed large changes of a gradient, but not always those of about 10%. In a few test crystals an s electron was worth about −19 mm/s of shift, and a p electron +1."]}, "run_times": {"this_property": ["r²SCAN+rVV10 single point with electric field gradients (28 atoms, 54 k-points): 12 s on 16 vCPUs (AMD EPYC).", "r²SCAN+rVV10 single point (28 atoms, 54 k-points): 22 s on 16 vCPUs (AMD EPYC).", "Together these used 9.1 vCPU-minutes."]}}